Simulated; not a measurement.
{"series": "The ions of WH₃₋ₙFₙ, in the gas", "what_changes": "the number of H ligands that F replaces, n", "about": "These values are gathered from the members' own records, and the series may have further members that aren't given here. A pair of members is compared in the methods that have both. The methods disagree on it if two put it in opposite orders, each by more than any stated margin, and it's otherwise too close to tell if one is within that margin. Signs are counted likewise. A percentage is null where the mean size is within the margin. Agreement between methods doesn't show that they're right.", "quantities": [{"quantity": "the vertical ionisation energy, in eV", "methods_and_checks": ["Single points in PySCF, in a triple-zeta basis with diffuse functions (quadruple zeta for CCSD(T)), on ωB97X-D3(BJ) structures, with a shared spin–orbit shift and, unless the value is vertical, zero-point energy. A member may never have been made. The check that follows covers only the members that are marked as within it. On 24 measured vertical ionisation energies of transition metals' compounds (d⁰ and d¹⁰ halides and oxides, metallocenes and two carbonyls), ωB97M-V is off by a mean of 0.22 eV (2.3%), which passes the limit of 5% that was set beforehand, as do its trends."], "members": [{"member": "WH3", "ωB97M-V": 8.61, "PBE0-D3(BJ)": 8.68, "r²SCAN-D4": 8.73, "B2GP-PLYP-D3(BJ)": 8.58, "CCSD(T)": 8.67}, {"member": "WH2F", "ωB97M-V": 8.71, "PBE0-D3(BJ)": 8.77, "r²SCAN-D4": 8.74, "B2GP-PLYP-D3(BJ)": 8.67, "CCSD(T)": 8.7}, {"member": "WHF2", "note": "The doublet of WHF2 lies too close to its quartet to be sure of its spin.", "ωB97M-V": 8.7, "PBE0-D3(BJ)": 8.75, "r²SCAN-D4": 8.61, "B2GP-PLYP-D3(BJ)": 8.64, "CCSD(T)": 8.66}, {"member": "WF3", "note": "The doublet of WF3 lies too close to its quartet to be sure of its spin.", "ωB97M-V": 9.07, "PBE0-D3(BJ)": 9.12, "r²SCAN-D4": 8.92, "B2GP-PLYP-D3(BJ)": 9.0, "CCSD(T)": 9.04}], "agreement": {"margin": 0.05, "all methods": {"on_each_member's_sign": {"agree": 4, "disagree": 0}, "on_each_pair's_order": {"agree": 3, "disagree": 1, "too_close_to_tell": 2}}, "PBE0-D3(BJ) against ωB97M-V": {"on_each_member's_sign": {"agree": 4, "disagree": 0}, "on_each_pair's_order": {"agree": 5, "disagree": 0, "too_close_to_tell": 1}, "mean_difference": 0.0575, "mean_absolute_difference_as_percent_of_the_mean_size": 0.7, "mean_absolute_difference_in_changes_between_members_as_percent_of_their_mean_size": 5.0}, "r²SCAN-D4 against ωB97M-V": {"on_each_member's_sign": {"agree": 4, "disagree": 0}, "on_each_pair's_order": {"agree": 3, "disagree": 1, "too_close_to_tell": 2}, "mean_difference": -0.0225, "mean_absolute_difference_as_percent_of_the_mean_size": 1.1, "mean_absolute_difference_in_changes_between_members_as_percent_of_their_mean_size": 66.9}, "B2GP-PLYP-D3(BJ) against ωB97M-V": {"on_each_member's_sign": {"agree": 4, "disagree": 0}, "on_each_pair's_order": {"agree": 5, "disagree": 0, "too_close_to_tell": 1}, "mean_difference": -0.05, "mean_absolute_difference_as_percent_of_the_mean_size": 0.6, "mean_absolute_difference_in_changes_between_members_as_percent_of_their_mean_size": 10.1}, "CCSD(T) against ωB97M-V": {"on_each_member's_sign": {"agree": 4, "disagree": 0}, "on_each_pair's_order": {"agree": 3, "disagree": 0, "too_close_to_tell": 3}, "mean_difference": -0.005, "mean_absolute_difference_as_percent_of_the_mean_size": 0.4, "mean_absolute_difference_in_changes_between_members_as_percent_of_their_mean_size": 23.0}}}, {"quantity": "the adiabatic ionisation energy, in eV", "methods_and_checks": ["Single points in PySCF, in a triple-zeta basis with diffuse functions (quadruple zeta for CCSD(T)), on ωB97X-D3(BJ) structures, with a shared spin–orbit shift and, unless the value is vertical, zero-point energy. A member may never have been made. Each ion has the lowest form that any start reached. Other isomers weren't searched for, and may lie lower. The check that follows covers only the members that are marked as within it. On 23 measured adiabatic ionisation energies of transition metals' compounds (small oxides, carbonyls, Cp compounds and three monofluorides), ωB97M-V is off by a mean of 0.22 eV (2.9%), which passes the limit of 5% that was set beforehand, as do its trends."], "members": [{"member": "WH3", "note": "WH3⁺ has 1 new H–H contact at a bonding distance (0.81 Å). So this value isn't comparable with an intact ion's. The triplet of WH3⁺ lies too close to its quintet to be sure of its spin.", "ωB97M-V": 8.62, "PBE0-D3(BJ)": 8.57, "r²SCAN-D4": 8.69, "B2GP-PLYP-D3(BJ)": 8.55, "CCSD(T)": 8.5}, {"member": "WH2F", "ωB97M-V": 8.51, "PBE0-D3(BJ)": 8.54, "r²SCAN-D4": 8.51, "B2GP-PLYP-D3(BJ)": 8.46, "CCSD(T)": 8.51}, {"member": "WHF2", "note": "The doublet of WHF2 lies too close to its quartet to be sure of its spin.", "ωB97M-V": 8.21, "PBE0-D3(BJ)": 8.23, "r²SCAN-D4": 8.12, "B2GP-PLYP-D3(BJ)": 8.14, "CCSD(T)": 8.19}, {"member": "WF3", "note": "The methods disagree on the spin of WF3⁺: the triplet is lower in PBE0-D3(BJ) and B2GP-PLYP-D3(BJ), by up to 0.09 eV. The relaxed WF3⁺ is taken as the singlet in every method. The spin–orbit shift, which is only rough for a transition metal's ions, is 0.30 eV for this value. Its own record has more doubts.", "ωB97M-V": 8.37, "PBE0-D3(BJ)": 8.52, "r²SCAN-D4": 8.28, "B2GP-PLYP-D3(BJ)": 8.43, "CCSD(T)": 8.51}], "agreement": {"margin": 0.05, "all methods": {"on_each_member's_sign": {"agree": 4, "disagree": 0}, "on_each_pair's_order": {"agree": 3, "disagree": 0, "too_close_to_tell": 3}}, "PBE0-D3(BJ) against ωB97M-V": {"on_each_member's_sign": {"agree": 4, "disagree": 0}, "on_each_pair's_order": {"agree": 3, "disagree": 0, "too_close_to_tell": 3}, "mean_difference": 0.0375, "mean_absolute_difference_as_percent_of_the_mean_size": 0.7, "mean_absolute_difference_in_changes_between_members_as_percent_of_their_mean_size": 44.5}, "r²SCAN-D4 against ωB97M-V": {"on_each_member's_sign": {"agree": 4, "disagree": 0}, "on_each_pair's_order": {"agree": 6, "disagree": 0}, "mean_difference": -0.0275, "mean_absolute_difference_as_percent_of_the_mean_size": 0.7, "mean_absolute_difference_in_changes_between_members_as_percent_of_their_mean_size": 41.6}, "B2GP-PLYP-D3(BJ) against ωB97M-V": {"on_each_member's_sign": {"agree": 4, "disagree": 0}, "on_each_pair's_order": {"agree": 5, "disagree": 0, "too_close_to_tell": 1}, "mean_difference": -0.0325, "mean_absolute_difference_as_percent_of_the_mean_size": 0.7, "mean_absolute_difference_in_changes_between_members_as_percent_of_their_mean_size": 29.9}, "CCSD(T) against ωB97M-V": {"on_each_member's_sign": {"agree": 4, "disagree": 0}, "on_each_pair's_order": {"agree": 3, "disagree": 0, "too_close_to_tell": 3}, "mean_difference": 0.0, "mean_absolute_difference_as_percent_of_the_mean_size": 0.8, "mean_absolute_difference_in_changes_between_members_as_percent_of_their_mean_size": 58.4}}}, {"quantity": "the adiabatic electron affinity, in eV", "methods_and_checks": ["Single points in PySCF, in a triple-zeta basis with diffuse functions (quadruple zeta for CCSD(T)), on ωB97X-D3(BJ) structures, with a shared spin–orbit shift and, unless the value is vertical, zero-point energy. A member may never have been made. Each ion has the lowest form that any start reached. Other isomers weren't searched for, and may lie lower. The check that follows covers only the members that are marked as within it. On 36 measured adiabatic electron affinities of transition metals' compounds (mostly oxides and carbonyls, with only two halides), ωB97M-V is off by a mean of 0.20 eV (9.8%), which passes the limit of 12% that was set beforehand, as do its trends."], "members": [{"member": "WH3", "ωB97M-V": 0.87, "PBE0-D3(BJ)": 0.89, "r²SCAN-D4": 0.84, "B2GP-PLYP-D3(BJ)": 0.8, "CCSD(T)": 0.94}, {"member": "WH2F", "ωB97M-V": 1.0, "PBE0-D3(BJ)": 1.05, "r²SCAN-D4": 1.01, "B2GP-PLYP-D3(BJ)": 0.97, "CCSD(T)": 1.1}, {"member": "WHF2", "note": "The doublet of WHF2 lies too close to its quartet to be sure of its spin. The singlet of WHF2⁻ lies too close to its triplet to be sure of its spin.", "ωB97M-V": 1.19, "PBE0-D3(BJ)": 1.01, "r²SCAN-D4": 1.04, "B2GP-PLYP-D3(BJ)": 1.17, "CCSD(T)": 1.23}, {"member": "WF3", "note": "The doublet of WF3 lies too close to its quartet to be sure of its spin.", "ωB97M-V": 1.26, "PBE0-D3(BJ)": 1.09, "r²SCAN-D4": 1.11, "B2GP-PLYP-D3(BJ)": 1.25, "CCSD(T)": 1.31}], "agreement": {"margin": 0.05, "all methods": {"on_each_member's_sign": {"agree": 4, "disagree": 0}, "on_each_pair's_order": {"agree": 4, "disagree": 0, "too_close_to_tell": 2}}, "PBE0-D3(BJ) against ωB97M-V": {"on_each_member's_sign": {"agree": 4, "disagree": 0}, "on_each_pair's_order": {"agree": 4, "disagree": 0, "too_close_to_tell": 2}, "mean_difference": -0.07, "mean_absolute_difference_as_percent_of_the_mean_size": 9.7, "mean_absolute_difference_in_changes_between_members_as_percent_of_their_mean_size": 64.7}, "r²SCAN-D4 against ωB97M-V": {"on_each_member's_sign": {"agree": 4, "disagree": 0}, "on_each_pair's_order": {"agree": 5, "disagree": 0, "too_close_to_tell": 1}, "mean_difference": -0.08, "mean_absolute_difference_as_percent_of_the_mean_size": 7.9, "mean_absolute_difference_in_changes_between_members_as_percent_of_their_mean_size": 44.1}, "B2GP-PLYP-D3(BJ) against ωB97M-V": {"on_each_member's_sign": {"agree": 4, "disagree": 0}, "on_each_pair's_order": {"agree": 6, "disagree": 0}, "mean_difference": -0.0325, "mean_absolute_difference_as_percent_of_the_mean_size": 3.0, "mean_absolute_difference_in_changes_between_members_as_percent_of_their_mean_size": 14.0}, "CCSD(T) against ωB97M-V": {"on_each_member's_sign": {"agree": 4, "disagree": 0}, "on_each_pair's_order": {"agree": 6, "disagree": 0}, "mean_difference": 0.065, "mean_absolute_difference_as_percent_of_the_mean_size": 6.0, "mean_absolute_difference_in_changes_between_members_as_percent_of_their_mean_size": 14.7}}}, {"quantity": "the peak of the total cross section for ionisation by electrons, in Å²", "methods_and_checks": ["The binary-encounter-Bethe (BEB) model, on PySCF's Hartree–Fock orbitals with its threshold moved to DFT's ionisation energy, or on G₀W₀'s levels from ωB97X-D3(BJ). Both have core potentials beyond Ne. On 1 measured peak cross section of a transition metal's compound, BEB on Hartree–Fock's levels is off by 0.30 Å² (2.0%), but that is too few to judge."], "members": [{"member": "WH3", "BEB on Hartree–Fock's levels": 7.04, "BEB on G₀W₀'s levels": 7.99}, {"member": "WH2F", "BEB on Hartree–Fock's levels": 6.77, "BEB on G₀W₀'s levels": 7.86}, {"member": "WHF2", "note": "The doublet of WHF2 lies too close to its quartet to be sure of its spin.", "BEB on Hartree–Fock's levels": 6.82, "BEB on G₀W₀'s levels": 8.09}, {"member": "WF3", "note": "The doublet of WF3 lies too close to its quartet to be sure of its spin.", "BEB on Hartree–Fock's levels": 7.23, "BEB on G₀W₀'s levels": 8.54}], "agreement": {"BEB on G₀W₀'s levels against BEB on Hartree–Fock's levels": {"on_each_member's_sign": {"agree": 4, "disagree": 0}, "on_each_pair's_order": {"agree": 5, "disagree": 1}, "mean_difference": 1.15, "mean_absolute_difference_as_percent_of_the_mean_size": 16.6, "mean_absolute_difference_in_changes_between_members_as_percent_of_their_mean_size": 78.7}}}, {"quantity": "the mean static electronic polarisability, in Å³", "methods_and_checks": ["ωB97M-V without its VV10 term, in PySCF, with all electrons in x2c-TZVPPall and diffuse functions. The polarisability is the electronic part alone, from the dipole in small static fields. The check that follows covers only the members that are marked as within it. On 16 measured polarisabilities (of hydrides, halides, three metallocenes and OsO4), ωB97M-V is off by a mean of 0.31 Å³ (3.6%), which passes the limit of 6% that was set beforehand, as do its trends."], "members": [{"member": "WH3", "ωB97M-V": 7.65}, {"member": "WH2F", "ωB97M-V": 6.96}, {"member": "WHF2", "note": "The doublet of WHF2 lies too close to its quartet to be sure of its spin.", "ωB97M-V": 6.37}, {"member": "WF3", "note": "The doublet of WF3 lies too close to its quartet to be sure of its spin.", "ωB97M-V": 5.88}]}]}